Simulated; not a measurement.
{"formula": "Zn2Fe3VO8", "space_group": "C2/m", "property": "band gap and magnetic moments under pressure", "method": {"name": "r²SCAN+U (U = 2.5 eV on Fe and 1 eV on V), from cells of slightly less and more volume with the shape and atoms relaxed, at 0 K", "program": "dft", "known_error": "In our tests of r²SCAN on nine mostly stiff crystals without moments, the gap's dE/d ln V was on average 1.0 eV from the measured one and its dE/dP 7 meV per GPa, though a soft crystal's error per GPa can be many times that, and those tests say nothing of a magnet's slopes."}, "notes": ["The remaining notes are on the crystal's structure and ground state.", "In our tests on oxides, the gap in r²SCAN with a U missed measured ones by 0.5 eV on average, and was about as often too wide as too narrow.", "r²SCAN+U can choose the wrong magnetic order, or give one to a crystal that really has none.", "With a U, an order of the d orbitals can distort a crystal far more than it really does."], "caution": "The crystal's structure or ground state is in some doubt; see the notes after the results.", "values": {"gap_slope_with_pressure_meV_per_GPa": -11.2, "gap_slope_with_log_volume_eV": 2.06, "least_direct_gap_slope_with_log_volume_eV": 1.58, "log_moment_slope_with_log_volume": 0.12, "hydrostatic_bulk_modulus_GPa": 185}, "structure": {"cell": {"a": 10.323, "b": 5.95, "c": 5.955, "beta": 124.81}, "sites": [["Zn", "4i", 0.3736, 0, 0.1227], ["Fe", "2a", 0, 0, 0], ["Fe", "4f", 0.25, 0.25, 0.5], ["V", "2c", 0, 0, 0.5], ["O", "4i", 0.238, 0, 0.2571], ["O", "4i", 0.2421, 0, 0.7215], ["O", "8j", 0.0087, 0.2288, 0.2628]], "relaxed_in": "r²SCAN+U (U = 2.5 eV on Fe and 1 eV on V)", "starting_structure": "a guess, made by putting other elements into another crystal's structure, and relaxing or resizing it with learned potentials"}, "ground_state": {"method": "r²SCAN+U", "program": "dft", "energy_above_hull_meV_per_atom": 0, "band_gap_eV": 0.81, "magnetic_order": "antiferromagnetic", "kind_of_order_is_decided_in_this_method": false}, "notes_on_the_results": {"notes": ["With 2% less and more volume (steps of 0.02 in ln V), and the shape and atoms relaxed, in the same magnetic order, the pressure changes by +3.86 and −3.53 GPa, which is a bulk modulus of 185 GPa. Each 1% of volume changes a by 0.37%, b by 0.33% and c by 0.32%, and the angles too.", "The r²SCAN+U gap changes by −42 meV when squeezed and by +41 meV when stretched, so dE/d ln V is 2.06 eV and dE/dP is −11.2 meV per GPa.", "The least direct gap changes by −32 meV when squeezed and by +31 meV when stretched, so its dE/d ln V is 1.58 eV and its dE/dP is −8.6 meV per GPa.", "The integral of the spin density's size, which is 1.15 μB per atom, changes by −0.24% when squeezed and by +0.23% when stretched, so d ln m/d ln V is 0.12.", "The remaining notes are on the crystal's structure and ground state.", "The crystal's structure is within 0.1 Å of space group R-3m.", "The crystal's relaxation began in space group R-3m with 14 atoms in the primitive cell, and didn't keep that symmetry.", "The magnetic order is undecided, since the lowest states are too close to rank with confidence.", "The gap depends on the order: in r²SCAN+U and on the same k-points, another state, with a net moment of 13.0 μB per formula unit, has a gap that is 0.40 eV narrower."]}, "run_times": {"this_property": ["r²SCAN+U relaxation in a fixed cell, 7 runs (28 atoms, 147 k-points, spin-polarised): from 39 s (2 steps) to 2.1 min (5 steps) on 16 vCPUs (AMD EPYC), summing to 10 min.", "r²SCAN+U single point with band energies, 3 runs (28 atoms, 147 k-points, bands at 41 k-points, spin-polarised): 40 to 51 s each on 16 vCPUs (AMD EPYC), summing to 2.2 min.", "Together these used 3.3 vCPU-hours."]}}